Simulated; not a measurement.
{"formula": "La3CmO4Cl4", "space_group": "Pmm2", "property": "relaxed structure and formation energy", "method": {"name": "r²SCAN", "program": "dft", "known_error": "On compounds of Pa to Cm in our tests, with or without rVV10, it missed over 50 measured formation enthalpies by 0.07 to 0.08 eV per atom and 147 volumes by 2.2% on average."}, "notes": ["DFT took every step of the relaxation. No distortion of lower symmetry was looked for, except any that an order of spins or orbitals brings, so the crystal may be unstable against one.", "The values with spin–orbit coupling rest on a further run, with no atom moved and the spins started along c. All the others leave it out. With Pa to Cm we haven't tested the coupling's effect on the formation energy against measurement, and it can differ much between functionals and between programs.", "The hull is built from a list of measured and predicted phases of these elements, in the same method. Most of those were relaxed by a learned potential and then loosely by DFT, which in a few left the potential's cell as it was.", "In our tests the cohesive energies of Th to Cm missed by up to 1 eV per atom.", "The density takes Cm's mass number as 247.", "A label such as La1 counts that element's sites, in the structure's order.", "Our list of phases has no other structure of this formula, so none was compared.", "Nearly all the compounds of Cm from which the hull is built are copies of like elements' compounds, so a missing competing phase is likelier than usual.", "Curium has no stable isotope, so this crystal is radioactive.", "Its gap is called direct or indirect in the zone of the magnetic cell, which is twice as large as the crystal's primitive cell and folds its bands.", "The gap in r²SCAN is typically 20 to 30% too narrow, by our tests.", "With spin–orbit coupling a gap in r²SCAN is usually too narrow, so it needn't be nearer the real one than the gap without.", "r²SCAN can choose the wrong magnetic order, or give one to a crystal that really has none."], "structure": {"cell": {"a": 4.088, "b": 8.171, "c": 6.918}, "sites": [["La", "1a", 0, 0, 0], ["La", "2h", 0.5, 0.2515, 0.3527], ["Cm", "1b", 0, 0.5, 0.0075], ["O", "1c", 0.5, 0, 0.1769], ["O", "1d", 0.5, 0.5, 0.1736], ["O", "2g", 0, 0.2544, 0.1756], ["Cl", "1a", 0, 0, 0.5449], ["Cl", "1b", 0, 0.5, 0.5514], ["Cl", "2h", 0.5, 0.2529, 0.8104]], "relaxed_in": "r²SCAN", "before_relaxation": {"source": "a guess, made by putting other elements into another crystal's structure, with its cell estimated from like compounds, by learned potentials and a fit to DFT's volumes", "space_group": "Pmm2", "cell": {"a": 4.076, "b": 8.15, "c": 6.925}, "sites": [["La", "1a", 0, 0, 0], ["La", "2h", 0.5, 0.2519, 0.3539], ["Cm", "1b", 0, 0.5, 0.0161], ["O", "1c", 0.5, 0, 0.1772], ["O", "1d", 0.5, 0.5, 0.1738], ["O", "2g", 0, 0.2556, 0.1757], ["Cl", "1a", 0, 0, 0.5468], ["Cl", "1b", 0, 0.5, 0.5521], ["Cl", "2h", 0.5, 0.2568, 0.8122]]}}, "values": {"formation_energy_eV_per_atom": -3.446, "energy_above_hull_meV_per_atom": 4, "cohesive_energy_eV_per_atom": 6.12, "band_gap_eV": 4.12, "gap_is_direct": false, "least_direct_gap_eV": 4.19, "density_g_per_cm3": 6.25, "volume_Å3_per_atom": 19.26, "magnetic_order": "antiferromagnetic", "kind_of_order_is_decided_in_this_method": true, "net_moment_μB_per_formula_unit": 0.0, "formation_energy_with_spin_orbit_eV_per_atom": -3.44, "band_gap_with_spin_orbit_eV": 3.51, "dimensions_of_bonding": 3, "is_polar": true, "nearest_neighbours_Å": {"Cm–O": 2.32, "La–O": 2.38, "La–Cl": 3.15, "Cm–Cl": 3.16}, "neighbours": {"La1 and La2": "4 O at 2.38 to 2.41 Å and 5 Cl at 3.15 to 3.19 Å [1 more Cl at 3.75 to 3.77 Å]", "Cm": "4 O (2 at 2.32 and 2 at 2.34 Å) and 5 Cl (1 at 3.16 and 4 at 3.18 Å) [1 more Cl at 3.76 Å]", "O1": "4 La (2 at 2.38 and 2 at 2.39 Å)", "O2": "2 Cm at 2.34 Å and 2 La at 2.38 Å", "O3": "1 Cm at 2.32 Å and 3 La (2 at 2.38 and 1 at 2.41 Å)", "Cl1": "5 La (1 at 3.15 and 4 at 3.19 Å)", "Cl2": "1 Cm at 3.16 Å and 4 La at 3.19 Å", "Cl3": "3 La (1 at 3.17 and 2 at 3.19 Å) and 2 Cm at 3.18 Å"}, "shortest_distances_of_other_pairs_Å": {"La–Cm": 3.74, "La–La": 3.79}, "lowest_mixture_of_other_formulas": [{"formula": "LaOCl", "space_group": "P4/nmm", "share_of_atoms": 0.75, "formation_energy_eV_per_atom": -3.51, "structure_is_from": "the Materials Project"}, {"formula": "CmOCl", "space_group": "P4/nmm", "share_of_atoms": 0.25, "formation_energy_eV_per_atom": -3.267, "structure_is_by_analogy": true}], "energy_above_that_mixture_meV_per_atom": 4}, "notes_on_the_results": {"notes": ["Through its 4 O and 5 Cl, La1 shares faces with 2 La and 2 Cm, edges with 8 La, and corners with 4 Cm. Through its 4 O and 5 Cl, La2 shares faces with 4 La, edges with 4 La and 4 Cm, and corners with 4 La. Through its 4 O and 5 Cl, Cm shares faces with 2 La and 2 Cm, edges with 8 La, and corners with 4 La.", "The formation energy is relative to double hcp La, antiferromagnetic distorted double hcp Cm, O₂ molecules and Cl₂ molecules.", "The relaxed crystal is itself among the listed phases, one built by analogy with a form of La₃GdO₄Cl₄."]}, "run_times": {"relaxation_and_ground_state": ["r²SCAN single point, 14 runs (spin-polarised): from 64 s (12 atoms, 48 k-points, light settings) to 3.2 min (12 atoms, 168 k-points) on 4 vCPUs (Intel Xeon), summing to 20 min.", "r²SCAN single point, 2 runs (spin-polarised): 39 s (12 atoms, 192 k-points) and 70 s (24 atoms, 96 k-points) on 16 vCPUs (Intel Xeon).", "r²SCAN relaxation (12 atoms, 54 k-points, spin-polarised, 8 steps): 97 s on 16 vCPUs (Intel Xeon).", "r²SCAN single point with band energies, 4 runs (24 atoms, spin-polarised): from 55 s (16 k-points, bands at 13 k-points) to 2.2 min (96 k-points, bands at 48 k-points) on 16 vCPUs (Intel Xeon), summing to 6.1 min.", "r²SCAN+SOC single point with band energies, 2 runs (24 atoms, 16 k-points): 11 min (bands at 13 k-points) and 26 min (with a search for the band edges over many further k-points) on 16 vCPUs (Intel Xeon).", "Together these used 14 vCPU-hours."]}}